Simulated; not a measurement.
{"formula": "RbKMnCl4", "space_group": "P2_1/m", "property": "relaxed structure and formation energy", "method": {"name": "r²SCAN+U+rVV10 (U = 1.7 eV on Mn)", "program": "dft", "known_error": "On oxides and halides with a U in our tests, it missed measured formation enthalpies by 0.03 eV per atom and volumes by 2% on average. Its competing phases and elements may have used any of our builds. Put on one zero, their energies agreed within 0.13 meV per atom in nine of ten, but about one magnetic run in fifty ended in another state."}, "notes": ["A learned potential took the relaxation's first steps, and DFT finished it. No distortion of lower symmetry was looked for, except any that an order of spins or orbitals brings, so the crystal may be unstable against one.", "The hull is built from a list of measured and predicted phases of these elements, in the same method. Most of those were relaxed by a learned potential and then loosely by DFT, which in a few left the potential's cell as it was.", "The energies of the metals with a U, and of O₂, F₂ and Cl₂, each have a shift that is fitted to measured formation enthalpies.", "A label such as Cl1 counts that element's sites, in the structure's order.", "The formation energy is relative to bcc Rb, bcc K, Mn's fitted energy and Cl₂'s fitted energy.", "Our list of phases has no other structure of this formula, so none was compared.", "In our tests on five chlorides and bromides, the gap in r²SCAN with a U was up to 1.5 eV too narrow.", "r²SCAN+U+rVV10 can choose the wrong magnetic order, or give one to a crystal that really has none."], "caution": "Some of these results are doubtful; see the notes after them.", "values": {"formation_energy_eV_per_atom": -1.976, "energy_above_hull_meV_per_atom": 47, "band_gap_eV": 4.56, "gap_is_direct": true, "least_direct_gap_eV": 4.56, "density_g_per_cm3": 2.54, "volume_Å3_per_atom": 30.01, "magnetic_order": "antiferromagnetic", "kind_of_order_is_decided_in_this_method": false, "net_moment_μB_per_formula_unit": 0.0, "dimensions_of_bonding": 3, "is_polar": false, "nearest_neighbours_Å": {"Mn–Cl": 2.35, "K–Cl": 3.14, "Rb–Cl": 3.23}, "neighbours": {"Rb": "8 Cl at 3.23 to 3.65 Å", "K": "8 Cl (6 at 3.14 to 3.21 and 2 at 3.77 Å) and 2 Mn at 3.74 and 3.76 Å [1 more Cl at 4.31 Å]", "Mn": "4 Cl (2 at 2.35 and 2 at 2.36 Å) [MnCl₄ tetrahedron, angles 99 to 114°]", "Cl1": "1 Mn at 2.35 Å, 3 K (1 at 3.15 and 2 at 3.77 Å) and 1 Rb at 3.23 Å", "Cl2": "1 Mn at 2.35 Å, 1 K at 3.14 Å and 3 Rb (1 at 3.26 and 2 at 3.65 Å)", "Cl3": "1 Mn at 2.36 Å, 2 K at 3.15 and 3.21 Å and 2 Rb at 3.37 and 3.38 Å"}, "lowest_mixture_of_other_formulas": [{"formula": "Rb4Mn3Cl10", "space_group": "I4/mmm", "share_of_atoms": 0.607, "formation_energy_eV_per_atom": -1.975, "structure_is_from": "Alexandria"}, {"formula": "K4MnCl6", "space_group": "R-3c", "share_of_atoms": 0.393, "formation_energy_eV_per_atom": -2.097, "structure_is_by_analogy": true}], "energy_above_that_mixture_meV_per_atom": 47}, "structure": {"cell": {"a": 7.124, "b": 7.011, "c": 8.88, "beta": 108.69}, "sites": [["Rb", "2e", 0.2298, 0.25, 0.4343], ["K", "2e", 0.2824, 0.25, 0.9462], ["Mn", "2e", 0.7277, 0.25, 0.8067], ["Cl", "2e", 0.9197, 0.25, 0.0769], ["Cl", "2e", 0.9171, 0.25, 0.6333], ["Cl", "4f", 0.5005, 0.495, 0.2486]], "relaxed_in": "r²SCAN+U+rVV10 (U = 1.7 eV on Mn)", "before_relaxation": {"source": "a calculated one from the Alexandria database", "space_group": "P2_1/m", "cell": {"a": 7.346, "b": 7.299, "c": 9.058, "beta": 108.21}, "sites": [["Rb", "2e", 0.2266, 0.25, 0.4329], ["K", "2e", 0.285, 0.25, 0.9484], ["Mn", "2e", 0.7324, 0.25, 0.8082], ["Cl", "2e", 0.9188, 0.25, 0.0706], ["Cl", "2e", 0.924, 0.25, 0.643], ["Cl", "4f", 0.485, 0.5032, 0.2462]]}}, "notes_on_the_results": {"notes": ["The lowest orders that were compared lie within 1 meV per magnetic atom of each other, so in this method the crystal would order only below about 10 K, if at all, unless other pairs of spins couple more strongly.", "The magnetic order is undecided, since the lowest states are too close to rank with confidence.", "The gap depends on the order: in r²SCAN+U+rVV10 and on the same k-points, another state, with a net moment of 5.0 μB per formula unit, has a gap that is 0.16 eV narrower.", "Occupations of the d shells' natural orbitals, out of 1 for each spin, with U = 1.7 eV on Mn: Mn, majority 1.00 × 2, 0.99 × 3 and minority 0.08 × 2, 0.07, 0.04 × 2.", "The band gap is direct, at Γ. The valence bands are as high at the zone-boundary point k = (0.5, 0, −0.5), to within 0.01 eV. Here k is in the reciprocal axes of the conventional cell."]}, "run_times": {"relaxation_and_ground_state": ["The learned potential PET-OMat, first guess at the structure, which DFT may not use (14 atoms): 11 s on 4 vCPUs (AMD EPYC).", "r²SCAN+U+rVV10 single point, 14 runs (spin-polarised): from 8 s (14 atoms, 16 k-points, light settings) to 36 s (28 atoms, 12 k-points, light settings) on 4 vCPUs, summing to 4.5 min.", "r²SCAN+U+rVV10 single point (14 atoms, 96 k-points, spin-polarised): 22 s on 16 vCPUs (AMD EPYC).", "r²SCAN+U+rVV10 relaxation (14 atoms, 24 k-points, spin-polarised, 5 steps): 16 s on 16 vCPUs (AMD EPYC).", "r²SCAN+U+rVV10 single point with band energies, 2 runs (14 atoms, 96 k-points, spin-polarised): 63 s (bands at 22 k-points) and 71 s (bands at 75 k-points) on 4 vCPUs.", "Together these used 38 vCPU-minutes."]}}